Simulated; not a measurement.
{"material": "Fm-3m Ir(111) on Pm-3n Nb₃Ge(111)", "family": "joints between two conductors", "design": {"substrate": "Nb3Ge", "film": "Ir", "fit": 1}, "method": "One abrupt interface between two stoichiometric slabs in vacuum, at 0 K, with the film strained to the substrate. Indices are on the axes of each space group's standard setting. Each crystal was relaxed beforehand in r²SCAN+rVV10 in VASP. The learned potential PET-MAD ranked its faces and endings, and with D3 chose the arrangement, and but for magnetic metals and some other magnets set the film's thinning and inner displacements and each slab's far face, which DFT holds as they are. r²SCAN+rVV10 in our DFT code (PAW, 480 eV, dipole correction) relaxed up to 6 Å on each side of the interface, and the same atoms of each slab alone, for up to three pairs of endings. The values are those of the pair with the highest work of separation less the cost of its two cuts, which is the potential's less what the bare slabs gain in DFT.", "check_against_measurements": {"summary": "The works were compared with published values for 30 pairs. The 6 pairs of solid elements, whose values rest on estimated surface energies, were 0.27 J/m² off (root mean square), but the 24 of a metal on a carbide, nitride or boride, mostly measured as liquid drops and then raised by 28% (the median by which the solid metals' calculated surface energies exceed their liquids' measured surface tensions), were 1.3 J/m² too high on average, and their differences hardly beat predicting none (1.15 against 1.26 J/m²). The work functions of 41 faces, nearly all of elements, were 0.31 eV off, and 0.11 eV too low on average. Works between other compounds, and the distance, are unchecked. About a fifth of the library was added after this comparison: most of its magnets, ordered alloys and semimetals, every crystal of over 24 atoms, and those with Pr, Nd or a noble gas.", "properties": {"work of separation": {"bar": "missed, with an error in a change of 1.18 J/m², against a bar of 0.45 and 1.44 for predicting no change", "least_change_taken_as_resolved": "1.45 J/m²"}, "contact potential": {"bar": "missed, with an error in a change of 0.41 eV, against a bar of 0.30 and 0.82 for predicting no change", "least_change_taken_as_resolved": "0.45 eV"}}}, "warnings": ["Nothing tests how far the two crystals would react in time, or whether this interface could be grown. Other faces, endings or oxygen contents can give very different values."], "caution": "Some of these results are doubtful; see the notes after them.", "substrate": {"formula": "Nb3Ge", "space_group": "Pm-3n", "lattice_lengths_A": [5.134, 5.134, 5.134], "face": "(111)", "cells_in_the_ending": 1, "outer_planes_before_relaxing": "Nb₃, Ge at 0.7 Å, Nb₃ at 1.5 Å, Ge at 2.2 Å", "on_the_relaxed_bare_face": "each element's outermost atom lies at a depth of 0.0 Å for Nb and 0.7 Å for Ge", "bare_work_function_eV": 3.68}, "film": {"formula": "Ir", "space_group": "Fm-3m", "lattice_lengths_A": [3.833, 3.833, 3.833], "face": "(111)", "cells_in_the_ending": 1, "outer_planes_before_relaxing": "Ir, Ir at 2.2 Å", "note": "The lattice lengths are the unstrained crystal's, and the bare levels the strained film's.", "bare_work_function_eV": 5.6}, "fit": "7 cells of Ir(111) on 1 of Nb₃Ge(111), with [12-3] along [10-1], in 45.6 Å² and 74 atoms; the film is strained by +1.2% and +1.2% in the plane and −0.5% along its normal", "values": {"work_of_separation_J_per_m2": 4.8, "shortest_distance_across_A": 2.54, "contact_potential_eV": 1.92}, "standard_errors": {"work_of_separation_J_per_m2": 0.01, "contact_potential_eV": 0.15, "shortest_distance_across_A": 0.04}, "definitions": {"work_of_separation_J_per_m2": "The energy to part the interface into two relaxed slabs, with the film still strained.", "shortest_distance_across_A": "The shortest distance between an atom of the substrate and one of the film.", "contact_potential_eV": "The film's work function less the substrate's, on the bare faces that join.", "standard_errors": "Rough allowances for tied endings, a field in a slab, charge in r²SCAN's bands or a semimetal's gap on the k-mesh. They aren't statistical, and leave out the method's own error."}, "search": ["the learned potential PET-MAD, with D3's dispersion, relaxed 64 placings of 2 pairs of endings, and has a work of separation of 5.26 J/m² for this one", "Nb₃Ge ends, before relaxing and in one cell of its face, in Nb₃, Ge at 0.7 Å, Nb₃ at 1.5 Å, Ge at 2.2 Å"], "other_endings": ["in the same DFT with Nb₃Ge ending in Ge, Nb₃ at 0.7 Å, Ge at 1.5 Å, Nb₃ at 2.2 Å, which ranks 0.03 J/m² behind: contact potential +1.62 eV and work of separation 4.78 J/m², with a bare work function of 3.98 eV for Nb₃Ge and Ir–Ge nearest across (its joined cell's furthest atom, of Ge, moved 0.38 Å)", "another pair of endings ties with the first, in this ranking or in the potential's alone, so its values could have come first"], "bonding": "shortest distance across 2.54 Å (Ir–Nb, the film's atom first); contacts within 1.17 times their covalent radii and 0.7 Å of both atoms' shortest: Ir–Nb 32.9 per nm² at 2.54–3.11 Å", "structure": {"cell_A": [[7.26, 0.0, 0.0], [-3.63, 6.287, 0.0], [0.0, 0.0, 38.4]], "symbols": "Ge Nb Nb Nb Ge Nb Nb Nb Ge Nb Nb Nb Ge Nb Nb Nb Ge Nb Nb Nb Ge Nb Nb Nb Ge Nb Nb Nb Ge Nb Nb Nb Ir Ir Ir Ir Ir Ir Ir Ir Ir Ir Ir Ir Ir Ir Ir Ir Ir Ir Ir Ir Ir Ir Ir Ir Ir Ir Ir Ir Ir Ir Ir Ir Ir Ir Ir Ir Ir Ir Ir Ir Ir Ir", "substrate_atoms": 32, "positions_from_the_learned_potential_A": [[0.01, 4.2, 7.34], [2.86, 4.65, 7.94], [1.81, 0.16, 7.94], [6.23, 1.49, 7.94], [3.63, 2.1, 8.78], [0.98, 5.76, 9.3], [-1.85, 4.26, 9.3], [0.87, 2.57, 9.3], [0.0, 0.0, 10.13], [2.71, 0.49, 10.8], [5.48, 2.11, 10.8], [2.7, 3.7, 10.8], [0.0, 4.19, 11.55], [0.9, 1.59, 12.29], [1.8, 6.27, 12.29], [-2.7, 4.72, 12.29], [3.63, 2.1, 13.02], [-0.9, 2.6, 13.77], [1.83, 4.21, 13.77], [-0.93, 5.77, 13.77], [3.63, 6.29, 14.51], [4.52, 3.72, 15.23], [1.78, 2.06, 15.22], [4.59, 0.51, 15.22], [0.0, 4.19, 15.92], [2.72, 4.75, 16.83], [-1.85, 6.27, 16.82], [-0.87, 1.56, 16.82], [3.63, 2.1, 17.19], [0.69, 5.86, 18.09], [-1.78, 3.96, 18.09], [1.1, 2.77, 18.09], [5.19, 2.41, 31.06], [-1.55, 3.9, 28.92], [-0.52, 2.7, 26.73], [5.19, 2.4, 24.51], [-1.56, 3.92, 22.29], [-0.53, 2.62, 20.1], [3.11, 0.61, 31.06], [3.63, 2.11, 28.92], [4.67, 0.91, 26.73], [3.11, 0.6, 24.51], [3.63, 2.1, 22.37], [4.72, 0.99, 20.16], [2.59, 3.3, 31.06], [3.11, 4.8, 28.92], [4.15, 3.6, 26.73], [2.59, 3.31, 24.51], [3.13, 4.83, 22.33], [4.05, 3.6, 20.16], [-2.59, 5.1, 31.06], [1.56, 0.31, 28.92], [-1.04, 5.4, 26.73], [-2.58, 5.1, 24.52], [1.52, 0.31, 22.34], [-1.1, 5.45, 20.1], [0.52, 1.51, 31.06], [1.04, 3.0, 28.92], [2.07, 1.81, 26.73], [0.51, 1.51, 24.52], [1.02, 2.98, 22.29], [2.13, 1.72, 20.16], [0.0, 4.2, 31.06], [0.52, 5.7, 28.92], [1.56, 4.5, 26.73], [0.0, 4.2, 24.47], [0.55, 5.69, 22.29], [1.64, 4.52, 20.1], [2.08, 6.0, 31.06], [6.23, 1.21, 28.92], [0.0, 0.01, 26.73], [2.07, 5.99, 24.52], [6.24, 1.17, 22.33], [0.01, 0.01, 18.87]], "relaxed_positions_A": [[0.01, 4.2, 7.34], [2.86, 4.65, 7.94], [1.81, 0.16, 7.94], [6.23, 1.49, 7.94], [3.63, 2.1, 8.78], [0.98, 5.76, 9.3], [-1.85, 4.26, 9.3], [0.87, 2.57, 9.3], [0.0, 0.0, 10.13], [2.71, 0.49, 10.8], [5.48, 2.11, 10.8], [2.7, 3.7, 10.8], [0.0, 4.19, 11.55], [0.9, 1.59, 12.29], [1.8, 6.27, 12.29], [-2.7, 4.72, 12.29], [3.63, 2.1, 13.02], [-0.92, 2.59, 13.78], [1.85, 4.2, 13.78], [-0.93, 5.79, 13.78], [3.63, 6.29, 14.47], [4.53, 3.74, 15.25], [1.76, 2.05, 15.25], [4.6, 0.5, 15.25], [0.0, 4.19, 15.93], [2.71, 4.77, 16.81], [-1.85, 6.25, 16.81], [-0.85, 1.56, 16.8], [3.63, 2.1, 17.2], [0.67, 5.85, 18.11], [-1.76, 3.94, 18.11], [1.1, 2.79, 18.11], [5.19, 2.4, 31.08], [-1.55, 3.9, 28.93], [-0.52, 2.7, 26.74], [5.19, 2.4, 24.53], [-1.56, 3.91, 22.33], [-0.52, 2.63, 20.14], [3.11, 0.61, 31.08], [3.63, 2.1, 28.93], [4.67, 0.9, 26.74], [3.11, 0.6, 24.53], [3.63, 2.1, 22.38], [4.73, 0.99, 20.17], [2.6, 3.3, 31.08], [3.11, 4.8, 28.93], [4.15, 3.6, 26.74], [2.59, 3.3, 24.53], [3.13, 4.82, 22.36], [4.05, 3.6, 20.17], [-2.59, 5.1, 31.08], [1.56, 0.31, 28.93], [-1.04, 5.4, 26.74], [-2.59, 5.1, 24.54], [1.53, 0.31, 22.36], [-1.1, 5.44, 20.13], [0.52, 1.51, 31.08], [1.04, 3.0, 28.93], [2.08, 1.8, 26.74], [0.51, 1.51, 24.54], [1.03, 2.98, 22.32], [2.12, 1.71, 20.17], [0.0, 4.2, 31.08], [0.52, 5.7, 28.93], [1.56, 4.5, 26.74], [0.0, 4.2, 24.51], [0.54, 5.69, 22.32], [1.63, 4.53, 20.14], [2.08, 6.0, 31.08], [6.23, 1.21, 28.93], [0.0, 0.01, 26.74], [2.07, 5.99, 24.54], [6.24, 1.17, 22.35], [-0.0, -0.0, 18.89]], "largest_force_eV_per_A": 0.027}, "notes_on_the_results": {"warnings": ["The joined cell has rearranged, moving an atom of Ir in Ir by 1.2 Å, and another search could end elsewhere."]}, "run_times": ["structure search with the learned potential PET-MAD and D3 (74 atoms): 148 s on 16 vCPUs (AMD EPYC).", "r²SCAN+rVV10 relaxation of a slab in our DFT code, 5 runs (32 to 74 atoms): 80 to 578 s each on 16 vCPUs (AMD EPYC, Intel Xeon).", "r²SCAN+rVV10 single point of a slab in our DFT code, 5 runs (32 to 74 atoms): 53 to 245 s each on 16 vCPUs (AMD EPYC, Intel Xeon)."]}